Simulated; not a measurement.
{"formula": "Li4GeS4", "space_group": "Pnma", "property": "the gap in a hybrid made for molecules, with unscreened exchange at long range", "method": {"name": "a long-range corrected hybrid, starting from the crystal as relaxed in r²SCAN", "program": "dft", "settings": {"hybrid": "CAM-B3LYP"}, "run_in": "CAM-B3LYP", "as_run": ["The DFT code calculated the crystal as relaxed in r²SCAN, with no atom moved, in CAM-B3LYP, which has 19% exact exchange at short range and 65% at long range, with parameters fitted to molecules."], "in_general": "CAM-B3LYP (Yanai et al., 2004) and LC-ωPBE (Vydrov and Scuseria, 2006) lack a crystal's screening. Spin–orbit coupling and zero-point motion are left out. Allowing for those, in our tests CAM-B3LYP's gaps were 1 to 3 eV too wide in semiconductors and main-group oxides, and LC-ωPBE's 4 to 5, reaching 5 and 7 with partly filled d shells. CAM-B3LYP was within about 1 eV in alkali halides and alkaline-earth fluorides. The DFT code gives the levels and the moments. Our own scripts find the band edges, taking levels between the k-mesh's points from a like hybrid of shorter range."}, "notes": ["The DFT code calculated the crystal as relaxed in r²SCAN, with no atom moved, in CAM-B3LYP, which has 19% exact exchange at short range and 65% at long range, with parameters fitted to molecules."], "values": {"band_gap_by_CAM-B3LYP_in_eV": 6.43}, "structure": {"cell": {"a": 14.056, "b": 7.744, "c": 6.172}, "sites": [["Li", "4a", 0, 0, 0], ["Li", "4c", 0.0874, 0.25, 0.3724], ["Li", "8d", 0.1778, 0.5012, 0.8135], ["Ge", "4c", 0.4112, 0.25, 0.851], ["S", "4c", 0.0621, 0.25, 0.7684], ["S", "4c", 0.414, 0.25, 0.2091], ["S", "8d", 0.1563, 0.5141, 0.2186]], "relaxed_in": "r²SCAN", "starting_structure": "a measured one from the Crystallography Open Database"}, "notes_on_the_results": {"notes": ["Band gap (CAM-B3LYP): 6.43 eV, indirect, from Γ to a point near k = (0, 0, 0.33). The least direct gap is 6.50 eV, at Γ. r²SCAN's own gap is 2.97 eV, and its least direct gap is 3.04 eV. Here k is in the reciprocal axes of the conventional cell."]}, "run_times": {"this_calculation": ["CAM-B3LYP single point (36 atoms, 18 k-points): 3.5 min on 32 vCPUs (AMD EPYC).", "The DFT code, double-range-separated hybrid single point with band energies (36 atoms, 18 k-points, bands at 7 k-points): 7.5 min on 32 vCPUs (Intel Xeon).", "Together these used 5.8 vCPU-hours."]}}